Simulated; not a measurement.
{"formula": "TiO2", "space_group": "P3_121", "property": "effective masses", "method": {"name": "r²SCAN without spin–orbit coupling or phonons, as the bare bands' conductivity masses, averaged over each edge's carriers at 300 K", "program": "The DFT code and BoltzTraP2 26.3.1", "known_error": "In our tests against HSE06 with spin–orbit coupling, r²SCAN's mean masses were 8% off for the electrons of 12 semiconductors and 13% off for the holes of nine, which were mostly too light."}, "notes": ["A carrier's mass is the harmonic mean over directions.", "The distance to the next band is the least at one k-point, among the states within 0.1 eV of the edge.", "The remaining notes are on the crystal's structure and ground state.", "In a wide-gap oxide of Ti, V, Nb, Ta, Mo or W, the gap in r²SCAN is typically 0 to 15% below the measured edge of absorption, by our tests."], "caution": "The crystal's structure or ground state is in some doubt; see the notes after the results.", "structure": {"cell": {"a": 5.554, "c": 6.05}, "sites": [["Ti", "3a", 0.4653, 0, "1/3"], ["O", "6c", 0.1454, 0.7268, 0.4518]], "relaxed_in": "r²SCAN", "starting_structure": "a calculated one from the Alexandria database"}, "values": {"electron_mass_mₑ": 1.7, "electron_masses_by_direction_mₑ": {"in the ab plane": 1.9, "along c": 1.4}, "electron_density_of_states_mass_mₑ": 1.8, "effective_density_of_conduction_states_at_300_K_per_cm3": 5.9e+19, "conduction_bottom_at": "A", "distance_to_the_next_conduction_band_eV": 0.17, "hole_mass_mₑ": 2.9, "hole_masses_by_direction_mₑ": {"in the ab plane": 3.3, "along c": 2.3}, "hole_density_of_states_mass_mₑ": 7.6, "effective_density_of_valence_states_at_300_K_per_cm3": 5.3e+20, "valence_top_at": "A", "distance_to_the_next_valence_band_eV": 0.0}, "measured": ["Measured on TiO2 (anatase, I41/amd): electron mass 1 m_e (approximate).", "Measured on TiO2 (anatase, I41/amd): electron mass 1 m_e (single crystal).", "Measured on TiO2 (anatase, I41/amd): electron mass 1 m_e (smallest effective mass, slightly oxygen-deficient).", "Measured on TiO2 (anatase, I41/amd): hole mass 0.8 m_e (298 K).", "Measured on TiO2 (anatase, I41/amd): hole mass 0.8 m_e."], "ground_state": {"method": "r²SCAN", "program": "dft", "energy_above_hull_meV_per_atom": 135, "magnetic_order": "none"}, "notes_on_the_results": {"notes": ["The remaining notes are on the crystal's structure and ground state.", "The crystal's relaxation moved far from the starting structure.", "The crystal lies 135 meV per atom above another structure of this formula, a measured one (COD 7206075) in space group I4_1/amd.", "Another structure of this formula, a measured one (COD 9001681) in space group P4_2/mnm, lies 121 meV per atom below the crystal."]}, "run_times": {"this_property": ["r²SCAN single point with band energies, 2 runs (9 atoms, 4×4×4 k-mesh): 7 s (bands at 60 k-points) and 10 s (bands at 55 k-points) on 4 vCPUs.", "r²SCAN single point with band energies, 3 runs (9 atoms, 4×4×4 k-mesh): from 7 s (bands at 273 k-points) to 12 s (bands at 320 k-points) on 16 vCPUs (AMD EPYC), summing to 29 s.", "BoltzTraP2, band interpolation and Boltzmann transport (9 atoms, 6 bands, 356 irreducible k-points): 6 s on 4 vCPUs (Intel Xeon).", "Together these used 9.3 vCPU-minutes."]}}